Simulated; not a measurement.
{"formula": "RbRuBrCl6", "space_group": "P1", "property": "effective masses", "method": {"name": "r²SCAN+rVV10 without spin–orbit coupling or phonons, as the bare bands' conductivity masses, averaged over each edge's carriers at 300 K", "program": "The DFT code and BoltzTraP2 26.3.1"}, "notes": ["A carrier's mass is the harmonic mean over directions.", "The distance to the next band is the least at one k-point, among the states within 0.1 eV of the edge.", "The moments are held in their order, which a real crystal may have lost at 300 K. Another order, even of nearly the same energy, can halve or double a heavy mass.", "Values are capped at 50 mₑ. A heavier mass is only rough, and the interpolation's noise can make it far too light.", "The remaining notes are on the crystal's structure and ground state.", "Without a U, the gap in r²SCAN+rVV10 of a compound with moments on an open d shell can be several times too narrow.", "r²SCAN+rVV10 can choose the wrong magnetic order, or give one to a crystal that really has none."], "caution": "Some of these results are doubtful; see the notes after them.", "structure": {"cell": {"a": 6.88, "b": 6.951, "c": 6.731, "alpha": 68.05, "beta": 59.77, "gamma": 74.29}, "sites": [["Rb", "1a", 0, 0, 0], ["Ru", "1a", 0.3029, 0.3166, 0.1737], ["Br", "1a", 0.5485, 0.8231, 0.6122], ["Cl", "1a", 0.0086, 0.1231, 0.4734], ["Cl", "1a", 0.1104, 0.4587, 0.946], ["Cl", "1a", 0.1688, 0.5872, 0.338], ["Cl", "1a", 0.4799, 0.0363, 0.0226], ["Cl", "1a", 0.5107, 0.1947, 0.4059], ["Cl", "1a", 0.627, 0.4875, 0.8544]], "relaxed_in": "r²SCAN+rVV10", "starting_structure": "a calculated one from the Alexandria database"}, "values": {"electron_mass_mₑ": 13, "electron_masses_by_direction_mₑ": {"along [01−1]": 5.2, "at 17° from the normal to the bc plane": 41, "at 6° from [111]": "over 50"}, "electron_density_of_states_mass_mₑ": 7.9, "effective_density_of_conduction_states_at_300_K_per_cm3": 5.6e+20, "distance_to_the_next_conduction_band_of_its_spin_eV": 0.01, "hole_mass_mₑ": 2.1, "hole_masses_by_direction_mₑ": {"at 9° from [01−1]": 0.95, "at 20° from a": 2.6, "at 12° from [1−1−1]": "over 50"}, "hole_density_of_states_mass_mₑ": 3.4, "effective_density_of_valence_states_at_300_K_per_cm3": 1.6e+20, "distance_to_the_next_valence_band_of_its_spin_eV": 0.5}, "ground_state": {"method": "r²SCAN+rVV10", "program": "dft", "energy_above_hull_meV_per_atom": 55, "magnetic_order": "antiferromagnetic"}, "notes_on_the_results": {"notes": ["Electrons: 5.15 mₑ along [01−1], 40.9 at 17° from the normal to the bc plane and 62 at 6° from [111], with a harmonic mean of 12.8. Their density-of-states mass, with all bands and valleys, is 7.94 mₑ. At the edge's own wavevector, the next band of its spin lies 0.08 eV higher. Among the states within 0.1 eV of the edge, that vertical distance falls to about 0.01 eV.", "Holes: 0.95 mₑ at 9° from [01−1], 2.65 at 20° from a and 6200 at 12° from [1−1−1], with a harmonic mean of 2.10. Their density-of-states mass, with all bands and valleys, is 3.40 mₑ. At the edge's own wavevector, the next band of its spin lies 0.55 eV lower. Among the states within 0.1 eV of the edge, that vertical distance falls to about 0.50 eV.", "The gap of these bands, 0.45 eV, is well under HSE06's, 1.72, so their edges may be other states than the real ones, or have other shapes.", "The magnetic cell is twice as large as the crystal's primitive cell. That folds the bands, so the next band can be the same one, brought from another wavevector.", "The remaining notes are on the crystal's structure and ground state.", "The crystal's relaxation moved far from the starting structure.", "The ground state leaves out spin–orbit coupling, which is strong on Ru, and can change or remove the moments, and with them the order and any gap."], "on_the_method": {"known_error": "We have no test on magnets or on bands as narrow as its electrons', whose masses depend strongly on the functional, and whose real carriers often hop as small polarons."}}, "run_times": {"this_property": ["r²SCAN+rVV10 single point with band energies, 5 runs (18 atoms, 90 k-points, spin-polarised): from 37 s (bands at 56 k-points) to 3.6 min (bands at 320 k-points) on 16 vCPUs, summing to 10 min.", "BoltzTraP2, band interpolation and Boltzmann transport (18 atoms, 6 bands, 496 irreducible k-points): 5 s on 4 vCPUs (AMD EPYC).", "Together these used 2.8 vCPU-hours."]}}